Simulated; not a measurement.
{"formula": "BaPdAuIn", "space_group": "R3m", "property": "Bader charges", "method": {"name": "r²SCAN, with Bader's analysis of the density", "program": "our DFT code", "known_error": "In our tests on over 100 crystals, our DFT code's and VASP's mean charges of an element differed by 0.01 e in the median, and by about 0.3 e at most, in perchlorates, where our DFT code's match a calculation with all the electrons."}, "notes": ["A Bader charge is not an oxidation state: in a salt it's usually smaller, and in an alloy it also counts how the atoms share the space.", "Our own script averages the atoms' charges, and gives any maximum of the density on a bond between two like atoms of a non-metal or metalloid to those atoms.", "Electrons between the atoms, as in an electride, count as an atom's unless the density has a maximum there.", "The values leave out spin–orbit coupling."], "structure": {"cell": {"a": 4.726, "c": 16.697}, "sites": [["Ba", "3a", 0, 0, 0], ["Pd", "3a", 0, 0, 0.1947], ["Au", "3a", 0, 0, 0.7993], ["In", "3a", 0, 0, 0.5096]], "relaxed_in": "r²SCAN", "starting_structure": "a calculated one from the Alexandria database"}, "values": {"mean_charges_e": {"Ba": 1.31, "Pd": -0.74, "Au": -0.93, "In": 0.36}, "mean_basin_volumes_Å3": {"Ba": 28.9, "Pd": 25.5, "Au": 29.3, "In": 23.9}}, "ground_state": {"method": "r²SCAN", "program": "our DFT code", "energy_above_hull_meV_per_atom": 64, "magnetic_order": "none"}, "run_times": {"this_property": ["Our DFT code, r²SCAN single point with Bader charges (4 atoms, 1,960 k-points): 40 s on 4 vCPUs (AMD EPYC)."]}}